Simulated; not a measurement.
{"formula": "CuInI4", "space_group": "I-4", "property": "refractive index and optical absorption", "method": {"name": "r²SCAN+rVV10 by independent particles, moved to HSE06's gap, without excitons, local fields, phonons or spin–orbit coupling", "program": "dft", "known_error": "In our tests on 54 crystals with direct gaps over 1.2 eV, it missed the refractive index measured below the gap by 3% on average, while Abbe numbers were about a quarter too high, and absorption near the edge was often only half the measured."}, "notes": ["If p, d or f levels of I form a band edge, spin–orbit coupling mixes them, which can brighten a weak or forbidden transition, though not one that parity forbids.", "The onsets share the error of HSE06's gap. In our tests on 80 compounds of Cu or Ag, HSE06 missed the measured gap by 0.35 eV on average, and was usually too narrow.", "The remaining notes are on the crystal's structure and ground state.", "r²SCAN+rVV10 puts Cu's and Ag's filled d levels too high, so such a compound's gap is typically 1 to 2 eV too narrow, and can close.", "With spin–orbit coupling a gap in r²SCAN+rVV10 is usually too narrow, so it needn't be nearer the real one than the gap without."], "caution": "Some of these results are doubtful; see the notes after them.", "structure": {"cell": {"a": 6.117, "c": 11.95}, "sites": [["Cu", "2a", 0, 0, 0], ["In", "2c", 0, 0.5, 0.25], ["I", "8g", 0.2624, 0.2398, 0.1187]], "relaxed_in": "r²SCAN+rVV10", "starting_structure": "a calculated one, made by putting other elements into a structure from the Materials Project or the Crystallography Open Database and relaxing it with the learned potential PET-OMat"}, "values": {"refractive_index_at_long_wavelengths": 2.21, "electronic_permittivity": 4.87, "refractive_index_at_589_nm": 2.38, "refractive_index_at_589_nm_by_polarisation": {"across c": 2.36, "along c": 2.42}, "birefringence_at_long_wavelengths": 0.031, "birefringence_at_589_nm": 0.065, "abbe_number": null, "onset_of_direct_absorption_at_1_per_μm_eV": 2.45, "onset_above_band_gap_eV": 0.04, "onset_of_direct_absorption_at_10_per_μm_eV": 2.87, "direct_absorption_at_589_nm_per_μm": 0, "efficiency_of_an_ideal_solar_cell_0.5_μm_thick_by_direct_absorption_percent": 13.2}, "ground_state": {"method": "r²SCAN+rVV10", "program": "dft", "energy_above_hull_meV_per_atom": 0, "magnetic_order": "none"}, "notes_on_the_results": {"notes": ["Every transition is moved up by 0.84 eV, which makes the least direct gap 2.42 eV, as in HSE06. That is also its band gap.", "The transition across r²SCAN+rVV10's least direct gap, at Γ, is weak: its Kane energy 2|p|²/m is 0.81 eV, as a mean over polarisations (0.00 across c and 2.4 along c). The first transition at that point whose mean Kane energy is 1 eV or more lies 0.03 eV higher.", "The polarisations' onsets lie close together: their spread, from where one reaches 1 per μm to where all do, is 0.04 eV.", "Up to 9 eV, the mean ε₂, smoothed by 0.1 eV, has peaks of 2.9 at 3.1 eV, 2.5 at 4.5 eV, 5.7 at 5.6 eV and 8.4 at 7.7 eV.", "The mean index rises by 0.2520 from 656 to 486 nm, for an Abbe number of 5.5, which doesn't count, since the crystal absorbs at or near those wavelengths.", "Sunlight (AM1.5G) offers 7.3 mA/cm² above the band gap of 2.42 eV, of which a film 500 nm thick on a mirror, with no reflection at its front, absorbs 6.8. With only the radiative loss of a perfect absorber with that gap, a film's efficiency would be 13.2%.", "Spin–orbit coupling, which is left out, narrows the least direct gap by 0.26 eV, and may move the onsets by as much."]}, "run_times": {"this_property": ["HSE06 single point with band energies (6 atoms, 4×4×4 k-mesh, bands at 2 k-points): 25 s on 16 vCPUs (Intel Xeon).", "r²SCAN+rVV10 single point with independent-particle optics (6 atoms, 75 k-points, 89 bands, k·p interpolation between the k-points): 25 s on 4 vCPUs (AMD EPYC).", "r²SCAN+rVV10 single point with independent-particle optics (6 atoms, 75 k-points, 1 k-point for the optics, 14 empty bands): 26 s on 4 vCPUs (AMD EPYC).", "Together these used 10 vCPU-minutes."]}}